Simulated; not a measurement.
{"formula": "BaZrTeO6", "space_group": "P-31c", "property": "electronic permittivity and Born charges", "method": {"name": "HSE06 perturbation theory, with the ions held, on the structure from r²SCAN", "program": "dft", "known_error": "In our tests of HSE06 on 19 crystals without moments, the electronic permittivity was typically 2% from the measured one, and at worst 35% too low."}, "notes": ["The indices and the reflectance, at normal incidence, hold well below the gap and above the vibrations, and the polarisability is by Clausius and Mossotti's relation. A single permittivity is a mean over directions, and the single index and the reflectance follow from the mean electronic permittivity. The principal indices are listed lowest first, and the birefringence is their spread.", "Tensors have x along a and y in the plane of a and b, and a Born tensor is that of the atom at its site's listed position, with a row for each direction of the field.", "The structure's stability wasn't tested in HSE06.", "The values leave out spin–orbit coupling.", "The remaining notes are on the crystal's structure and ground state.", "The gap in r²SCAN is typically 20 to 30% too narrow, by our tests."], "values": {"electronic_permittivity": 3.23, "refractive_index": 1.8, "principal_refractive_indices": [1.68, 1.854, 1.854], "birefringence": 0.174, "reflectance_below_the_gap": 0.081, "electronic_polarisability_Å3_per_formula_unit": 14.9, "electronic_permittivity_tensor": [[3.44, 0, 0], [0, 3.44, 0], [0, 0, 2.82]], "born_charges_e": [{"site": "Ba", "mean": 2.83, "tensor": [[2.56, -0.02, 0], [0.02, 2.56, 0], [0, 0, 3.36]]}, {"site": "Zr", "mean": 4.66, "tensor": [[5.56, 0, 0], [0, 5.56, 0], [0, 0, 2.86]]}, {"site": "Te", "mean": 4.84, "tensor": [[5.57, 0, 0], [0, 5.57, 0], [0, 0, 3.36]]}, {"site": "O", "mean": -2.05, "tensor": [[-2.71, -0.54, 0.34], [-0.48, -1.85, -0.38], [0.27, -0.44, -1.6]]}]}, "structure": {"cell": {"a": 5.452, "c": 11.33}, "sites": [["Ba", "2b", 0, 0, 0], ["Zr", "2c", "1/3", "2/3", 0.25], ["Te", "2d", "2/3", "1/3", 0.25], ["O", "12i", 0.0236, 0.3977, 0.6527]], "relaxed_in": "r²SCAN", "starting_structure": "a calculated one from the Alexandria database"}, "ground_state": {"method": "r²SCAN", "program": "dft", "energy_above_hull_meV_per_atom": 12, "magnetic_order": "none"}, "run_times": {"this_property": ["HSE06 single point (18 atoms, 12 k-points): 12 s on 16 vCPUs (AMD EPYC).", "HSE06 DFPT permittivity and Born charges with their ground state (18 atoms, 12 k-points, further k-points of its own for the field's response): 55 s on 16 vCPUs (AMD EPYC).", "Together these used 18 vCPU-minutes."]}}